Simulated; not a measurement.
{"formula": "HfPd4Zn2Ga", "space_group": "P4/mmm", "property": "optical response and colour of a metal", "method": {"name": "r²SCAN", "program": "dft", "known_error": "In our tests on 21 metals, its reflectance near 633 nm missed the measured one by 4 percentage points in the median, but by 19 to 28 in copper, TiN and AuAl₂, and in an earlier test by 38 in VN."}, "notes": ["The spectrum is that of independent particles, without local fields or spin–orbit coupling. The free electrons' damping isn't calculated, but taken as 0.1 eV. The transitions between bands are smeared by 0.1 eV, and their lifetimes, which would smooth peaks and dips, are left out.", "A reflectance is a flat surface's at normal incidence, and the colour is that of its mirror reflection in daylight. They and ε are means over polarisations. The film is free-standing and has that mean ε, and the sunlight is AM1.5G. The sphere is far smaller than the wavelength, and a value for a range is a mean over photon energy. The dip is the lowest clear local minimum from 390 to 750 nm, and its place is only rough.", "The lowest plasmon is taken as the first energy at which ε₁ rises through zero with an ε₂ under 2, or under 5 if that zero is sharp. The strongest peak of energy loss can lie far higher. Over 8 eV ε₁ often grazes zero, so the plasmon can be many eV wide, and another zero could have counted. Its energy hasn't been tested against measurement."], "structure": {"cell": {"a": 4.465, "c": 6.065}, "sites": [["Hf", "1a", 0, 0, 0], ["Pd", "4i", 0, 0.5, 0.2627], ["Zn", "1b", 0, 0, 0.5], ["Zn", "1c", 0.5, 0.5, 0], ["Ga", "1d", 0.5, 0.5, 0.5]], "relaxed_in": "r²SCAN", "starting_structure": "a calculated one from the Open Quantum Materials Database"}, "values": {"unscreened_plasma_energy_of_free_electrons_eV": 5.68, "least_unscreened_plasma_energy_over_polarisations_eV": 4.4, "polarisation_of_plasmon_and_onset": "across c", "lowest_plasmon_eV": 13.06, "interband_onset_eV": null, "reflectance_percent": {"450 nm": 45, "550 nm": 40, "633 nm": 43, "650 nm": 46}, "permittivity_at_633_nm": {"ε1": 0.12, "ε2": 11}, "dip_in_reflectance": {"wavelength_nm": 580, "reflectance_percent": 39}, "interband_ε2": {"0.5 eV": 51, "0.75 eV": 32, "1 eV": 19, "1.25 eV": 15, "1.5 eV": 14, "2 eV": 11, "3 eV": 14, "5 eV": 8.4}, "colour_CIELAB": {"L*": 70, "a*": 3, "b*": -5, "C*": 6}, "sunlight_absorbed_by_an_opaque_piece_percent": 41, "daylight_through_a_10_nm_film_percent": 35, "width_of_hyperbolic_range_eV": 0.0, "absorption_of_a_small_sphere_in_water_um2_per_um3": {"400 to 700 nm": 17, "700 to 1350 nm": 7.4}, "mean_interband_ε2_from_800_to_2500_nm": 24}, "ground_state": {"method": "r²SCAN", "program": "dft", "energy_above_hull_meV_per_atom": 65, "magnetic_order": "none"}, "notes_on_the_results": {"notes": ["The free electrons' plasma energy is 5.68 eV (6.2 across c and 4.4 along c). The plasmon is given for light polarised across c, where the crystal conducts best. That polarisation's ε₁ first rises through zero at 1.99 eV, but with an ε₂ of 7.2 that is too damped to count as a plasmon. The lowest zero that is sharp, or has little loss, is the plasmon at 13.06 eV.", "Up to 8 eV, the mean ε₂ of the transitions between bands has a local peak of 14 at 3.0 eV. For light polarised across c, the ε₂ of the transitions between bands is already over 1 at 0.3 eV, the lowest energy that is looked at, so no onset is given. A clear window, in which it stays under 1 just above the plasmon, is looked for only where the plasmon lies under 5 eV.", "At 633 nm, by axis, ε is −0.71 + 7.2i across c and 1.8 + 18i along c. Depending on the polarisation, it reflects 39% across c and 50% along c, a contrast of 11 points.", "Between 0.5 and 5 eV, a small sphere of it in water absorbs with its most prominent peak at 1.89 eV, where its cross-section for each volume is 21 μm² per μm³ and ε is −2.3 + 7.5i for the polarisation that absorbs most. By 5 eV that cross-section has risen further, to 54. The sphere's plasmon needs ε₁ near −3.5 and a small ε₂.", "From 4.22 eV to 5.77 eV, ε₁ is negative for one polarisation and positive for another, and that is the widest of several such stretches. But to count as hyperbolic it has to be larger in size than ε₂ in both, and no such range is 0.05 eV wide. Within that stretch it comes nearest at 5.33 eV, where ε is −1.9 + 7.1i across c and 2.0 + 7.2i along c."]}, "run_times": {"this_property": ["r²SCAN single point with independent-particle optics (8 atoms, 490 k-points, 245-point k-mesh for the optics, 133 bands, k·p interpolation between the k-points): 62 s on 4 vCPUs (AMD EPYC)."]}}